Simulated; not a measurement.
{"formula": "ZrSnF6", "space_group": "P2/c", "property": "point defect", "of": {"defect": "F vacancy", "site": ["F", "4g", 0.1074, 0.1955, 0.0262]}, "method": {"name": "r²SCAN+rVV10 supercell at one k-point, searched from several starting structures in PBEsol, corrected for its size, and set against HSE06's band edges", "program": "VASP 6.6.1, with our DFT code for the band edges and the permittivity, and pydefect 0.10.1 for the correction", "known_error": "Seven anion vacancies' levels were 0.6 eV from measured ones on average; formation energies were 0.5 eV off for Schottky and Frenkel pairs, nearly all in halides, and a like calculation of neutral oxygen vacancies was 0.8 eV off."}, "notes": ["Charges from +1 to −1 were calculated, in a supercell of 96 atoms whose images lie 10.3 Å apart. There, at one mean-value k-point, away from Γ, VASP relaxed nine defect structures with PBEsol, and then, with r²SCAN+rVV10, the best at each charge that the defect held. A relaxation stops, often at its first step in the second functional, once it is predicted to gain under 4 meV more in the first or 8 meV in the second, and that gain is counted. One that runs out of steps may have up to 50 meV left. The size correction (after Kumagai and Oba) uses a static permittivity of 10 to 26 by axis. Of three sites it is on the one that is lowest at a charge of +1, by 0.01 and 0.44 eV in PBEsol. Its other charges were started only there, and on another site its levels may differ.", "The remaining notes are on the crystal's structure and ground state.", "The gap of a halide in r²SCAN+rVV10 is typically 25 to 35% too narrow, by our tests."], "caution": "Some of these results are doubtful; see the notes after them.", "structure": {"cell": {"a": 6.614, "b": 5.128, "c": 7.319, "beta": 120.01}, "sites": [["Zr", "2e", 0, 0.02, 0.25], ["Sn", "2f", 0.5, 0.5294, 0.25], ["F", "4g", 0.1074, 0.1955, 0.0262], ["F", "4g", 0.2351, 0.3075, 0.4157], ["F", "4g", 0.3083, 0.1689, 0.8099]], "relaxed_in": "r²SCAN+rVV10", "starting_structure": "a measured one from the Crystallography Open Database"}, "values": {"host_band_gap_eV": 5.03, "stable_charges": [1, 0, -1], "further_charges_may_be_stable": true, "transition_levels": [{"charges": "+1/0", "above_valence_band_eV": 3.49, "below_conduction_band_eV": 1.54, "kind": "electron localised at the defect"}, {"charges": "0/-1", "above_valence_band_eV": null, "below_conduction_band_eV": null}], "formation_energy_with_fermi_level_at_valence_band_top_eV": {"+1": -1.74, "0": 1.75, "-1": 6.01}, "formation_energy_with_fermi_level_in_mid_gap_eV": 0.78, "growth_for_these_energies": {"favours_the_defect": "most", "chemical_potentials_from_elements_at_0_K_eV": {"F": -3.68}, "in_equilibrium_with": ["elemental Sn", "solid ZrF₄ from the Materials Project"]}, "opposite_growth": {"chemical_potentials_from_elements_at_0_K_eV": {"F": -3.34}, "in_equilibrium_with": ["solid ZrF₄ from the Materials Project", "solid Sn₃F₈ from the Materials Project"], "adds_to_formation_energy_eV": 0.34}, "unpaired_electrons": {"+1": 0, "0": 1, "-1": 0}, "capture_of_a_carrier": {"charge_before": 0, "captures": "hole", "zero_phonon_line_eV": 3.49, "relaxation_energy_eV": 1.39, "mean_phonon_energy_meV": 55, "huang_rhys_factor": 25.2, "classical_barrier_to_nonradiative_capture_eV": 0.79, "emission_peak_if_radiative_eV": 2.1, "emission_width_at_300_K_eV": 0.74}}, "ground_state": {"method": "r²SCAN+rVV10", "program": "our DFT code", "energy_above_hull_meV_per_atom": 0, "magnetic_order": "none"}, "notes_on_the_results": {"notes": ["Aligned by the mean electrostatic potential, HSE06's valence-band top lies 0.45 eV below r²SCAN+rVV10's, and its conduction-band bottom 0.35 eV above r²SCAN+rVV10's, whose gap is 4.23 eV with the supercell's settings. These values leave out spin–orbit coupling, which narrows the ground state's gap by 0.04 eV. Unless it is said below, a deep level stays put while those edges move, so its depth changes by that edge's shift.", "At the level (+1/0) the electron is localised on a single Zr (one with 7 F neighbours). Its energy is taken from the orbital that it fills, in the distorted cell with that orbital empty, since r²SCAN would spread it out, and moves with the conduction-band bottom from r²SCAN to HSE06. The level (0/−1) isn't settled, since if the localised electron comes out too deep, it comes out too near the conduction band. The crossing (+1/−1) doesn't depend on that, and lies 3.87 eV above the valence-band top.", "At a charge of +1, its 2 nearest Zr (at first 2.09 to 2.27 Å away) move about 0.2 Å outwards, and its 2 nearest F (at first 2.37 to 2.53 Å away) move about 0.5 Å inwards. At a charge of −1, one Sn atom nearby moves 1.2 Å towards the site, and then has 4 F at 2.32 to 2.55 Å. At a charge of 0 the defect has the localised electron. 86% of its orbital is on one Zr. The Zr's 7 bonds to F, of 2.00 to 2.13 Å, lengthen by between 0.01 and 0.16 Å.", "At a charge of 0 the defect can capture a hole from the valence-band top, which frees 3.49 eV. The atoms then move, by 3.5 amu^½ Å in mass-weighted distance, and give 1.39 eV to phonons, so the emission peaks at 2.10 eV. Of that relaxation, 0.46 eV is the correction for the cell's size, mostly for the ions' polarisation beyond it. The motion and its forces are only those within the cell. By the forces that set off that motion, the phonons' mean energy is 55 meV, and so the Huang–Rhys factor is 25. That makes the band 0.65 eV wide at half its height in the cold, and 0.74 eV at 300 K. The two states' parabolas cross 0.79 eV up, which is the classical barrier to capture without light. Any error in HSE06's gap passes into these energies. Stiff modes rule the phonons' mean energy, so the Huang–Rhys factor is a lower bound. The hole is taken from its band's edge, though by this method it first traps itself in this crystal, by 1.16 eV, which would lower the zero-phonon line by as much. In our tests in GaN, this method's emission peaks were 0.15 to 0.9 eV too low.", "A separate search, for the crystal's doping limits, found this defect lower, with a formation energy at the valence-band top of 5.69 eV at a charge of −1, though perhaps on another site. So a stable charge or a level may be missing or wrong here. By this method an electron also traps itself in the perfect crystal, by 1.06 eV, so no more than the rest of its depth binds it to the defect.", "These numbers aren't settled, and are only for information. Counted from the valence-band top, the runs put the level (0/−1) at 4.25 eV.", "F₂ is taken as no richer than at 1000 K and 1 bar, and all else is at 0 K. With the Fermi level less than 1.74 eV above the valence-band top its energy is below zero, so it would form until it had pushed the Fermi level back.", "Only the nearest neighbours are listed, so longer bonds may be left out. HSE06 often makes so wide a gap too narrow, by a few tenths of an eV or, in the widest, by over 2 eV, so levels may lie further from one edge or both than is given, and one just inside the true gap may be missed. The edges' error also passes into the formation energies of charged states, and of those with a shallow or localised carrier.", "The remaining notes are on the crystal's structure and ground state.", "Only estimates put some other structures of this formula higher, so one may still be lower. They rest partly on a stored DFT result in our DFT code's r²SCAN, shifted by a fit to the scale of our DFT code's r²SCAN+rVV10, and partly on a structure that a learned potential relaxed, and DFT didn't."]}, "run_times": {"this_property": ["Our DFT code, r²SCAN single point (16 atoms, 48 k-points): 8 s on 4 vCPUs (AMD EPYC).", "Our DFT code, r²SCAN single point (16 atoms, 180 k-points): 6 s on 16 vCPUs (AMD EPYC).", "Our DFT code, r²SCAN single point with band energies (16 atoms, 48 k-points, bands at 103 k-points): 12 s on 16 vCPUs (Intel Xeon).", "Our DFT code, r²SCAN single point with band energies, 2 runs (16 atoms, 48 k-points): 11 s (bands at 18 k-points) and 12 s (bands at 33 k-points) on 4 vCPUs (AMD EPYC).", "Our DFT code, HSE06 single point with band energies (16 atoms, 30 k-points, bands at 2 k-points): 53 s on 16 vCPUs (AMD EPYC).", "Our DFT code, r²SCAN single point with band energies (16 atoms, 96 k-points, bands at 4 k-points): 9 s on 4 vCPUs (AMD EPYC).", "Our DFT code, r²SCAN DFPT Γ-point phonons, permittivity and Born charges with their ground state (16 atoms, 48 k-points, further k-points of its own for the field's response): 30 s on 16 vCPUs (AMD EPYC).", "pydefect, finite-size charge corrections, 15 runs: 2 to 7 s each on 4 vCPUs, summing to 44 s.", "Its runs, timed or not, include those on the perfect crystal, and any on an element, but not those behind its hull of competing phases."]}}